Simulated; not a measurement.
{"formula": "Ni6AlGe", "space_group": "P4/mmm", "property": "electric field gradients and quadrupole couplings", "method": {"name": "r²SCAN", "program": "our DFT code", "known_error": "In our tests on 74 crystals, 83 quadrupole couplings of various elements lay typically 10% from the measured ones, and within 25% four times in five, though small ones can be far off."}, "notes": ["The gradients are for atoms at rest. Vzz is the tensor's principal value of largest size. A coupling is the size of eQVzz/h, for the isotope's tabulated quadrupole moment Q (Stone, IAEA, INDC(NDS)-0833, 2021). A site's number counts its element's sites in the structure's order."], "caution": "Some of these results are doubtful; see the notes after them.", "structure": {"cell": {"a": 3.636, "c": 6.666}, "sites": [["Ni", "1a", 0, 0, 0], ["Ni", "1d", 0.5, 0.5, 0.5], ["Ni", "4i", 0, 0.5, 0.2481], ["Al", "1b", 0, 0, 0.5], ["Ge", "1c", 0.5, 0.5, 0]], "relaxed_in": "r²SCAN", "starting_structure": "a calculated one from the Open Quantum Materials Database"}, "values": {"sites": {"Ni1": {"Vzz_1e21_V_per_m2": -3.24, "asymmetry": 0.0, "isotope": "61Ni", "quadrupole_coupling_size_MHz": 12.7, "highest_NQR_line_MHz": 6.35}, "Ni2": {"Vzz_1e21_V_per_m2": -1.54, "asymmetry": 0.0, "isotope": "61Ni", "quadrupole_coupling_size_MHz": 6.02, "highest_NQR_line_MHz": 3.01}, "Ni3": {"Vzz_1e21_V_per_m2": 2.73, "asymmetry": 0.97, "isotope": "61Ni", "quadrupole_coupling_size_MHz": 10.7, "highest_NQR_line_MHz": 6.13}, "Al": {"Vzz_1e21_V_per_m2": -0.17, "asymmetry": 0.0, "Vzz_axis": "along c", "isotope": "27Al", "quadrupole_coupling_size_MHz": 0.605, "highest_NQR_line_MHz": 0.182}, "Ge": {"Vzz_1e21_V_per_m2": -0.23, "asymmetry": 0.0, "isotope": "73Ge", "quadrupole_coupling_size_MHz": 1.07, "highest_NQR_line_MHz": 0.178}}}, "ground_state": {"method": "r²SCAN", "program": "our DFT code", "energy_above_hull_meV_per_atom": 41, "magnetic_order": "none"}, "notes_on_the_results": {"notes": ["By Löwdin's projections, Al's p orbital along the axis of Vzz holds 0.92 electrons, and the two across it 0.87 each on average. These counts move charge from anions to cations, so they compare only between sites with like neighbours, and to about 0.03 electron. In our tests an imbalance of under 0.2 electron followed the gradient poorly.", "The gradient at Ni1, Ni2 and Ni3 is less sure than the known error says. In our repeats of gradients over 0.3 × 10²¹ V/m² that passed our other checks, our DFT code's and VASP's sizes differed by over a quarter at 17 of 48 sites of Ni and 12 of 44 of Ir, against 4% of all others.", "At Ni1, Ni2, Ni3 and Ge, a coarser mesh of k-points may change the gradient by up to a quarter, or by 0.04 × 10²¹ V/m² where it is small.", "Where the asymmetry is near 1, Vzz's sign and axis say little.", "The remaining notes are on the crystal's structure and ground state.", "The crystal's relaxation moved far from the starting structure.", "The crystal lies 41 meV per atom above another structure of this formula, one from the Materials Project in space group P4/mmm too but with its atoms arranged differently."]}, "run_times": {"this_property": ["Our DFT code, r²SCAN single point with electric field gradients (8 atoms, 4,356 k-points): 21 s on 16 vCPUs (Intel Xeon).", "Our DFT code, r²SCAN single point with electric field gradients (8 atoms, 2,250 k-points): 55 s on 4 vCPUs (Intel Xeon).", "Our DFT code, r²SCAN single point (8 atoms, 968 k-points): 19 s on 4 vCPUs (Intel Xeon).", "Together these used 11 vCPU-minutes."]}}